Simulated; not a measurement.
{"formula": "ZnAl5", "space_group": "Cm", "property": "optical response and colour of a metal", "method": {"name": "r²SCAN", "program": "dft", "known_error": "In our tests on 21 metals, its reflectance near 633 nm missed the measured one by 4 percentage points in the median, but by 19 to 28 in copper, TiN and AuAl₂, and in an earlier test by 38 in VN."}, "notes": ["The spectrum is that of independent particles, without local fields or spin–orbit coupling. The free electrons' damping isn't calculated, but taken as 0.1 eV. The transitions between bands are smeared by 0.1 eV, and their lifetimes, which would smooth peaks and dips, are left out.", "A reflectance is a flat surface's at normal incidence, and the colour is that of its mirror reflection in daylight. They and ε are means over polarisations. The film is free-standing and has that mean ε, and the sunlight is AM1.5G. The sphere is far smaller than the wavelength, and a value for a range is a mean over photon energy.", "The lowest plasmon is taken as the first energy at which ε₁ rises through zero with an ε₂ under 2, or under 5 if that zero is sharp. The strongest peak of energy loss can lie far higher. Over 8 eV ε₁ often grazes zero, so the plasmon can be many eV wide, and another zero could have counted. Its energy hasn't been tested against measurement."], "caution": "The crystal's structure or ground state is in some doubt; see the notes after the results.", "structure": {"cell": {"a": 10.519, "b": 2.803, "c": 6.715, "beta": 106.49}, "sites": [["Zn", "2a", 0, 0, 0], ["Al", "2a", 0.0558, 0, 0.6094], ["Al", "2a", 0.3347, 0, 0.6682], ["Al", "2a", 0.3887, 0, 0.2751], ["Al", "2a", 0.6664, 0, 0.3305], ["Al", "2a", 0.721, 0, 0.9427]], "relaxed_in": "r²SCAN", "starting_structure": "a calculated one from the Alexandria database"}, "values": {"unscreened_plasma_energy_of_free_electrons_eV": 11.33, "least_unscreened_plasma_energy_over_polarisations_eV": 10.9, "polarisation_of_plasmon_and_onset": "none, as they are those of the mean ε", "lowest_plasmon_eV": 15.63, "interband_onset_eV": null, "reflectance_percent": {"450 nm": 94, "550 nm": 93, "633 nm": 93, "650 nm": 93}, "permittivity_at_633_nm": {"ε1": -61, "ε2": 17}, "interband_ε2": {"0.5 eV": 150, "0.75 eV": 88, "1 eV": 96, "1.25 eV": 62, "1.5 eV": 37, "2 eV": 14, "3 eV": 4.1, "5 eV": 0.98}, "plasmonic_quality_−ε1/ε2_at_633_nm": 3.5, "colour_CIELAB": {"L*": 97, "a*": 0, "b*": 0, "C*": 0}, "sunlight_absorbed_by_an_opaque_piece_percent": 7, "daylight_through_a_10_nm_film_percent": 8, "width_of_hyperbolic_range_eV": 0.0, "absorption_of_a_small_sphere_in_water_um2_per_um3": {"400 to 700 nm": 1.8, "700 to 1350 nm": 0.56}, "mean_interband_ε2_from_800_to_2500_nm": 81}, "ground_state": {"method": "r²SCAN", "program": "dft", "energy_above_hull_meV_per_atom": 60, "magnetic_order": "none"}, "notes_on_the_results": {"notes": ["The free electrons' plasma energy is 11.33 eV (11.9 at 27° from a, 11.2 at 43° from c and 10.9 along b). With the transitions between bands, the lowest plasmon lies at 15.63 eV, where the mean ε₁ rises through zero and ε₂, with the free electrons' part, is 0.15.", "The mean ε₂ of the transitions between bands is already over 1 at 0.3 eV, the lowest energy that is looked at, so no onset is given. A clear window, in which it stays under 1 just above the plasmon, is looked for only where the plasmon lies under 5 eV.", "The absorption of a small sphere of it in water has no strong, clear peak between 0.5 and 5 eV, but rises to 22 μm² per μm³ by 5 eV. The sphere's plasmon needs ε₁ near −3.5 and a small ε₂.", "The remaining notes are on the crystal's structure and ground state.", "Another structure of this formula, one from Alexandria in space group P4/mmm, lies 44 meV per atom below the crystal."]}, "run_times": {"this_property": ["r²SCAN single point with independent-particle optics (6 atoms, 768 k-points, 384-point k-mesh for the optics, 47 bands, k·p interpolation between the k-points): 1.8 min on 4 vCPUs (Intel Xeon)."]}}